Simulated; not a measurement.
{"formula": "Sc4MgIr2Cu", "space_group": "R-3m", "property": "Mössbauer parameters", "of": {"nucleus": "193Ir"}, "method": {"name": "r²SCAN", "program": "dft", "known_error": "These runs use's own PAW data, which differ from the ground state's."}, "notes": ["Spin–orbit coupling is left out, which can move the gradients at and beside Ir. In our tests it moved some heavy elements' by next to nothing, and Bi's in Bi₂Se₃ by over half."], "structure": {"cell": {"a": 4.63, "c": 22.753}, "sites": [["Sc", "6c", 0, 0, 0.129], ["Sc", "6c", 0, 0, 0.3797], ["Mg", "3a", 0, 0, 0], ["Ir", "6c", 0, 0, 0.2519], ["Cu", "3b", 0, 0, 0.5]], "relaxed_in": "r²SCAN", "starting_structure": "a calculated one from the Alexandria database"}, "values": {"sites": {"Ir": {"isomer_shift_mm_per_s": 1.92, "quadrupole_splitting_mm_per_s": -0.22, "Vzz_1e21_V_per_m2": -1.4, "asymmetry": 0, "Vzz_axis": "along c (towards a neighbouring Sc)"}}}, "ground_state": {"method": "r²SCAN", "program": "dft", "energy_above_hull_meV_per_atom": 22, "magnetic_order": "none"}, "notes_on_the_results": {"notes": ["The parameters are for atoms at rest. Velocities are for the γ ray of 73 keV. The splitting has the sign of eQVzz, for the ground level's tabulated quadrupole moment Q of +751 mb (Stone, IAEA, INDC(NDS)-0833, 2021).", "By Löwdin's projections in the DFT code, Ir's d orbitals hold 8.17 electrons, and dxy + dx²−y² − (dxz + dyz)/2 − dz² is 0.00, with z along the axis of Vzz. These counts move charge from anions to cations, so they compare only between sites with like neighbours, and to about 0.03 electron. A positive imbalance makes Vzz more positive, but uneven p orbitals, which aren't counted, often outweigh it.", "The isomer shift is against Ir metal, from the density at the nucleus by a straight line that is fitted to the measured shifts of 7 sites. So few sites make the known error itself unsure, and five of them are complex ions, which we calculated in salts of our own choice."]}, "run_times": {"this_property": ["r²SCAN single point with electric field gradients (8 atoms, 2,916 k-points): 1.9 min on 4 vCPUs (Intel Xeon).", "r²SCAN single point with electric field gradients on a coarser k-mesh as a check (8 atoms, 1,372 k-points): 31 s on 4 vCPUs (Intel Xeon).", "r²SCAN single point (8 atoms, 784 k-points): 11 s on 4 vCPUs (AMD EPYC).", "Together these used 10 vCPU-minutes."]}}